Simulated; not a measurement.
{"formula": "AlN", "space_group": "P6_3mc", "property": "the optical frequencies, with the atoms that move in each", "method": {"name": "lattice dynamics at Γ, starting from the crystal as relaxed in MS2", "program": "VASP 6.6.1", "run_in": "MS2", "as_run": ["VASP calculated the vibrations at Γ from displacements in MS2, for the relaxed crystal."], "in_general": "The harmonic frequencies at the zone centre of the primitive cell are calculated in the ground state's own method and magnetic order, for a metal or an insulator. They leave out the longitudinal shift, anharmonicity and the rest of the zone, so they can't show that a crystal is stable. Against 15 or more crystals' measurements, r²SCAN's and HSE06's highest frequency was typically 2 or 3% off, more if soft. Our DFT code gives the force constants, or VASP the forces on displaced atoms, from which our own scripts take them. The scripts impose the crystal's symmetry and the acoustic sum rule, and find the modes."}, "notes": ["VASP calculated the vibrations at Γ from displacements in MS2, for the relaxed crystal."], "values": {"lowest_optical_vibration_at_Γ_in_cm⁻¹": 242, "highest_vibration_at_Γ_without_the_longitudinal_shift_in_cm⁻¹": 733}, "structure": {"cell": {"a": 3.103, "c": 4.974}, "sites": [["Al", "2b", "1/3", "2/3", 0], ["N", "2b", "1/3", "2/3", 0.3815]], "relaxed_in": "MS2", "starting_structure": "a measured one from the Crystallography Open Database"}, "notes_on_the_results": {"notes": ["Optical vibrations at Γ in cm⁻¹, each with the element that has the largest share of its kinetic energy: 242 (×2, 71% Al), 554 (100% Al), 623 (66% N), 665 (×2, 71% N), 678 (×2, 66% N), 733 (100% N). In a polar crystal these are the transverse frequencies.", "Each element's frequency in cm⁻¹, if one of its atoms moved in every primitive cell, all in step, with the other atoms held, as a root mean square over sites and directions: Al 427 and N 586. That leaves out the forces between an atom and its own copies, the nearest 3.1 Å away, so an atom that moved alone could be far faster. The root mean square of all the frequencies at Γ, with the three acoustic ones as zero, is 513 cm⁻¹."]}, "run_times": {"this_calculation": ["VASP, MS2 forces in one displaced cell for Γ phonons, 4 runs (4 atoms, 320 k-points): 17 to 26 s each on 16 vCPUs (AMD EPYC), summing to 79 s."]}}